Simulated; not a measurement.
{"formula": "Cs2(SH)Cl", "space_group": "P4/nmm", "property": "effective masses", "method": {"name": "r²SCAN+rVV10 without spin–orbit coupling or phonons, as the bare bands' conductivity masses, averaged over each edge's carriers at 300 K", "program": "The DFT code and BoltzTraP2 26.3.1", "known_error": "We have no test on bands as narrow as its holes', whose masses depend strongly on the functional, and whose real carriers often hop as small polarons, while in our tests the electrons' masses of 12 semiconductors were 8% off HSE06's."}, "notes": ["A carrier's mass is the harmonic mean over directions.", "The distance to the next band is the least at one k-point, among the states within 0.1 eV of the edge.", "Spin–orbit coupling splits a degenerate valence top, and can make the holes' density-of-states mass lighter.", "The remaining notes are on the crystal's structure and ground state.", "The gap in r²SCAN+rVV10 is typically 20 to 30% too narrow, by our tests."], "caution": "The crystal's structure or ground state is in some doubt; see the notes after the results.", "values": {"electron_mass_mₑ": 0.53, "electron_masses_by_direction_mₑ": {"in the ab plane": 0.84, "along c": 0.3}, "electron_density_of_states_mass_mₑ": 0.59, "effective_density_of_conduction_states_at_300_K_per_cm3": 1.1e+19, "conduction_bottom_at": "Γ", "distance_to_the_next_conduction_band_eV": 0.27, "hole_mass_mₑ": 6.7, "hole_masses_by_direction_mₑ": {"in the ab plane": 6.1, "along c": 8.4}, "hole_density_of_states_mass_mₑ": 9.0, "effective_density_of_valence_states_at_300_K_per_cm3": 6.8e+20, "valence_top_at": "Γ", "distance_to_the_next_valence_band_eV": 0.0}, "structure": {"origin_choice": 2, "cell": {"a": 6.068, "c": 7.879}, "sites": [["Cs", "2a", 0.75, 0.25, 0], ["Cs", "2b", 0.75, 0.25, 0.5], ["H", "2c", 0.25, 0.25, 0.0822], ["S", "2c", 0.25, 0.25, 0.2533], ["Cl", "2c", 0.25, 0.25, 0.7531]], "relaxed_in": "r²SCAN+rVV10", "starting_structure": "a calculated one from the Alexandria database"}, "ground_state": {"method": "r²SCAN+rVV10", "program": "dft", "energy_above_hull_meV_per_atom": 13, "magnetic_order": "none"}, "notes_on_the_results": {"notes": ["Two bands meet at the valence top, to within 5 meV.", "The remaining notes are on the crystal's structure and ground state.", "The crystal's relaxation moved far from the starting structure.", "The crystal's relaxation began in space group P2_1/m with 10 atoms in the primitive cell, and ended within 0.03 Å of the higher symmetry of space group P4/nmm."]}, "run_times": {"this_property": ["r²SCAN+rVV10 single point with band energies, 6 runs (10 atoms, 36 k-points): from 10 s (bands at 320 k-points) to 22 s (bands at 282 k-points) on 16 vCPUs (Intel Xeon), summing to 99 s.", "BoltzTraP2, band interpolation and Boltzmann transport (10 atoms, 6 bands, 745 irreducible k-points): 27 s on 4 vCPUs (AMD EPYC).", "Together these used 28 vCPU-minutes."]}}